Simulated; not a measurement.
{"formula": "ZnInGaSeS3", "space_group": "P1", "property": "piezoelectric response", "method": {"name": "r²SCAN, from the Berry phases and stresses of strained cells, the Born charges and the vibrations at Γ, at 0 K", "program": "dft", "known_error": "In our tests of r²SCAN on three crystals like wurtzite, d₃₃ was 2 to 20% from the measured one, and a soft crystal's coefficients, or those whose electrons' and atoms' parts largely cancel, can be much further off."}, "notes": ["The coefficients are the independent ones of one domain, in Voigt's notation, with x along a and y in the plane of a and b. e is for a held strain, and d for a free crystal. Both change sign in the inverted crystal.", "The remaining notes are on the crystal's structure and ground state.", "The gap in r²SCAN is typically 20 to 30% too narrow, by our tests."], "values": {"largest_longitudinal_e_C_per_m2": 0.28, "largest_longitudinal_d_pC_per_N": 4.0, "largest_shear_d_pC_per_N": 8.0, "size_of_hydrostatic_d_pC_per_N": 0.4, "largest_longitudinal_g_mV_m_per_N": 50.4, "largest_thickness_coupling_k2_percent": 1.1, "largest_shear_thickness_coupling_k2_percent": 1.9, "largest_clamped_film_e31f_C_per_m2": 0.25, "largest_harvesting_figure_GPa": 0.74, "e_C_per_m2": {"e11": 0.02, "e12": 0.02, "e13": 0.02, "e14": -0.16, "e15": 0.06, "e16": 0.0, "e21": 0.02, "e22": 0.02, "e23": 0.02, "e24": -0.09, "e25": -0.16, "e26": 0.01, "e31": 0.04, "e32": -0.07, "e33": -0.01, "e34": 0.02, "e35": 0.03, "e36": -0.22}, "d_pC_per_N": {"d11": 0.6, "d12": -0.3, "d13": 0.1, "d14": -4.4, "d15": 1.8, "d16": -0.1, "d21": 0.0, "d22": 0.2, "d23": -0.1, "d24": -2.7, "d25": -4.6, "d26": 0.4, "d31": 1.7, "d32": -2.0, "d33": 0.1, "d34": 0.4, "d35": 1.0, "d36": -7.1}}, "structure": {"cell": {"a": 5.581, "b": 5.582, "c": 6.551, "alpha": 114.32, "beta": 114.32, "gamma": 90.82}, "sites": [["Zn", "1a", 0, 0, 0], ["In", "1a", 0.4949, 0.5093, 0.0043], ["Ga", "1a", 0.2546, 0.7648, 0.5099], ["Se", "1a", 0.8902, 0.3761, 0.2872], ["S", "1a", 0.1104, 0.1101, 0.7368], ["S", "1a", 0.367, 0.8976, 0.2684], ["S", "1a", 0.6203, 0.6408, 0.7368]], "relaxed_in": "r²SCAN", "starting_structure": "a calculated one from the Open Quantum Materials Database"}, "ground_state": {"method": "r²SCAN", "program": "dft", "energy_above_hull_meV_per_atom": 12, "magnetic_order": "none"}, "notes_on_the_results": {"notes": ["Elastic constants, with the atoms free and no field: C₁₁ = 60.7, C₁₂ = 29.7, C₁₃ = 35.9, C₂₂ = 61.3, C₂₃ = 36.1, C₃₃ = 64.3, C₄₄ = 35.9, C₅₅ = 35.5 and C₆₆ = 32.0 GPa, among others.", "The longitudinal e is largest in size along (x, y, z) = (−0.47, −0.66, 0.59), at −0.28 C/m². Of that, +0.59 comes from the electrons with the atoms held, and −0.87 from the atoms' shifts, to which the vibration at 298 cm⁻¹ (77% S and 13% In, by kinetic energy) gives −0.50.", "A plate's most nearly longitudinal thickness vibration has a coupling k² of up to 1.1%, with the plate's normal along (x, y, z) = (−0.46, −0.69, 0.56). Along it, the static permittivity with the cell held is 8.8, and the stiffness against stretching is 93 GPa. A shear thickness vibration's k² is up to 1.9%, with the normal along (x, y, z) = (0.17, −0.69, 0.70). Its motion is along (x, y, z) = (0.98, 0.13, −0.12), with an e of 0.22 C/m² in size and a stiffness at zero field of 31.4 GPa. The static permittivity along that normal is 9.2.", "In a film that its substrate holds in the plane, the transverse coefficient e₃₁,f, which is the charge on its faces for a stretch in the plane, is up to 0.25 C/m² in size, with the film's normal along (x, y, z) = (0.05, 0.00, 1.00). With that normal, e₃₁,f is −0.25 C/m² for a stretch along (x, y, z) = (0.62, 0.79, −0.03), against +0.22 for one across that. Of the −0.25, +0.55 comes from the electrons with the atoms held, and −0.80 from the atoms' shifts. The harvesting figure e₃₁,f²/ε is up to 0.74 GPa, with the normal along (x, y, z) = (0.04, 0.00, 1.00), where the film's relative permittivity is 9.3.", "In size, the largest longitudinal d is 4.0 pC/N, along (x, y, z) = (−0.44, −0.68, 0.58). The largest voltage coefficient g of a plate with electrodes on its faces, which is d over the free crystal's permittivity, both along its normal, is 50.4 mV m/N, along (x, y, z) = (−0.45, −0.68, 0.58). The largest shear coefficient of any cut is 8.0 pC/N in size, with the field along (x, y, z) = (0.01, 0.00, 1.00), and the shear in the plane normal to the field. The hydrostatic coefficient, which is the polarisation that an equal pressure on all sides gives, is 0.4 pC/N in size."]}, "run_times": {"this_property": ["r²SCAN DFPT Γ-point phonons, permittivity and Born charges with their ground state (7 atoms, 100 k-points, further k-points of its own for the field's response): 52 s on 16 vCPUs (AMD EPYC).", "r²SCAN single point with Berry-phase polarisation, 13 runs (7 atoms, 100 k-points): 18 to 20 s each on 4 vCPUs (AMD EPYC), summing to 4.1 min.", "Together these used 30 vCPU-minutes."]}}